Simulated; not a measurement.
{"formula": "FrGeAt3", "space_group": "R3m", "property": "refractive index and optical absorption", "method": {"name": "r²SCAN with spin–orbit coupling, by independent particles, with the shift that would give HSE06's gap without the coupling, and without excitons, local fields or phonons", "program": "dft", "known_error": "In our tests it missed 15 measured gaps of compounds of Tl, Pb or Bi by 0.4 eV on average, mostly too low, and eight refractive indices were 4% too high."}, "notes": ["Each transition is smeared by 0.1 eV, which limits how well an onset is placed.", "If this is a halide perovskite, its gap with the coupling is far too narrow: in our tests by 0.5 eV with germanium, and in static cubic cells by 1.1 to 2.1 with tin and 1.5 with lead.", "The remaining notes are on the crystal's structure and ground state.", "Nearly all the compounds of At and Fr from which the hull is built are copies of like elements' compounds, so a missing competing phase is likelier than usual.", "Spin–orbit coupling, left out unless a result names it, is strong in At. In our r²SCAN tests it raised four astatides' formation energies by 0.2 eV per At atom, lowered KAtF₄'s by as much, and narrowed the astatides' gaps by up to 0.9 eV.", "The ground state's two gaps alone don't show whether spin–orbit coupling has inverted the bands.", "With spin–orbit coupling a gap in r²SCAN+rVV10 is usually too narrow, unless the bands are inverted, so it needn't be nearer the real one than the gap without."], "caution": "Some of these results are doubtful; see the notes after them.", "values": {"refractive_index_at_long_wavelengths": 3.3, "electronic_permittivity": 10.9, "refractive_index_at_589_nm": 2.88, "refractive_index_at_589_nm_by_polarisation": {"across c": 2.94, "along c": 2.74}, "birefringence_at_long_wavelengths": 0.034, "birefringence_at_589_nm": 0.207, "abbe_number": null, "onset_of_direct_absorption_at_1_per_μm_eV": 0.52, "onset_above_band_gap_eV": 0.08, "onset_of_direct_absorption_at_10_per_μm_eV": 1.24, "direct_absorption_at_589_nm_per_μm": 31, "efficiency_of_an_ideal_solar_cell_0.5_μm_thick_by_direct_absorption_percent": 11.2}, "structure": {"cell": {"a": 8.539, "c": 10.837}, "sites": [["Fr", "3a", 0, 0, 0], ["Ge", "3a", 0, 0, 0.4598], ["At", "9b", 0.1678, 0.8322, 0.3323]], "relaxed_in": "r²SCAN+rVV10", "starting_structure": "a guess, made by putting other elements into another crystal's structure, with its cell estimated from like compounds, by learned potentials and a fit to DFT's volumes"}, "ground_state": {"method": "r²SCAN+rVV10", "program": "dft", "energy_above_hull_meV_per_atom": 0, "magnetic_order": "none"}, "notes_on_the_results": {"notes": ["Every transition is moved up by 0.18 eV, which without the coupling would make the least direct gap 0.89 eV, as in HSE06. The coupling narrows r²SCAN's least direct gap by 0.43 eV, to 0.28 eV, which the shift makes 0.46 eV. It narrows r²SCAN's band gap by 0.44 eV, and the same change turns the 0.88 eV in HSE06 into 0.44 eV.", "Some polarisation reaches 1 per μm at 0.46 eV, and at 0.58 eV all of them do, a spread of 0.12 eV. By axis, it is first reached at 0.58 eV across c and 0.46 eV along c.", "Up to 7 eV, the mean ε₂, smoothed by 0.1 eV, has peaks of 9.6 at 2.4 eV and 5.3 at 6.1 eV.", "Light of 589 nm lies above the direct gap, so the index there is the real part of a complex one, which we haven't tested and which can change fast with the wavelength. The mean index doesn't rise from 656 nm to 486, where it is 3.06 and 2.29, so it has no Abbe number.", "Sunlight (AM1.5G) offers 66.8 mA/cm² above the band gap of 0.44 eV, of which a film 500 nm thick on a mirror, with no reflection at its front, absorbs 64.6. With only the radiative loss of a perfect absorber with that gap, a film's efficiency would be 11.2%.", "Without the coupling, by the same functional and shift, absorption would reach 1 per μm at 0.92 eV, which is 0.04 eV above its band gap of 0.88 eV; the spread between polarisations would be 0.16 eV; at 589 nm the absorption would be 24 per μm and the index 3.35; a film's efficiency would be 27.3%.", "The coupling could be strong enough here to have inverted the bands, which this crystal's symmetry wouldn't show. If it has, this isn't an ordinary insulator's spectrum.", "The remaining notes are on the crystal's structure and ground state.", "At its size, the gap in r²SCAN+rVV10 is typically 20 to 40% too narrow, by our tests, and can be under half the real one."]}, "run_times": {"this_property": ["r²SCAN single point, 2 runs (5 atoms): 12 s (54 k-points) and 37 s (196 k-points) on 4 vCPUs (Intel Xeon).", "r²SCAN single point with band energies, 4 runs (5 atoms, 108 k-points): from 18 s (bands at 11 k-points) to 49 s (bands at 69 k-points) on 4 vCPUs (Intel Xeon), summing to 2.0 min.", "HSE06 single point with band energies (5 atoms, 80 k-points, bands at 2 k-points): 76 s on 16 vCPUs (Intel Xeon).", "r²SCAN+SOC single point with band energies (5 atoms, 80 k-points, with a search for the band edges over many further k-points): 88 s on 16 vCPUs (AMD EPYC).", "r²SCAN+SOC ground state and band symmetries (5 atoms, 4×4×4 k-mesh): 34 s on 16 vCPUs (Intel Xeon).", "r²SCAN+SOC single point with independent-particle optics (5 atoms, 6×6×6 k-mesh, 18×18×18 k-mesh for the optics, 76 empty bands): 23 min on 32 vCPUs (Intel Xeon).", "r²SCAN single point with independent-particle optics (5 atoms, 6×6×6 k-mesh, 18×18×18 k-mesh for the optics, 38 empty bands): 6.9 min on 16 vCPUs (Intel Xeon).", "r²SCAN single point with independent-particle optics (5 atoms, 128 k-points, 38 empty bands, k·p interpolation between the k-points): 14 min on 4 vCPUs (Intel Xeon).", "Together these used 16 vCPU-hours."]}}